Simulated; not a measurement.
{"material": "amorphous Al₅₁Y₂₆Hf₁₈Ti₅ oxide", "family": "amorphous high-κ oxides", "design": {"base": "Al", "second": "Y", "second_percent": 26, "third": "Hf", "third_percent": 18, "fourth": "Ti", "fourth_percent": 5, "nitrogen": 0}, "nominal_atomic_percent": {"Al": 19.5, "Hf": 6.88, "O": 61.76, "Ti": 1.91, "Y": 9.94}, "method": "One cell of this glass, which learned potentials quenched from the melt and DFT then relaxed. One cell's values scatter about the glass's. Springs kept the hot anions from pairing. So fast a quench leaves more disorder than a real glass has, and the composition may really crystallise or unmix. VASP then calculated the cells in r²SCAN+rVV10 at one k-point, without spin. A cell counts as relaxed if no force is over 0.15 eV/Å. A learned potential proposes how the ions follow a strain or a field, and directions in which it slides are pinned. That can leave one cell's modulus a fifth too high. The moduli are Voigt's averages, an upper bound. Neighbours are counted within 1.32 times the cation's usual distance to its three nearest anions, and their means are over the cations. The mean bond length averages each kind of bond's median. The formation energy is from the elements' crystals and molecules, whose runs had their own cutoff and k-meshes, with no correction. The electrons' responses are plain r²SCAN's. The spectrum is of independent electrons on a finer mesh, with the empty bands raised by HSE06's shift. Tauc's line is fitted where α is 30,000 to 200,000 per cm, and no gap is given where it ends well below the cells' lowest transitions. The index is at 633 nm, from ε∞ in a finite field, with that spectrum's dispersion.", "check_against_measurements": {"summary": "Against measurements on dense films and bulk glasses of oxides and oxynitrides, this method's mean error, and its root-mean-square error in a change, were: density 1% low and 5% (45 cases); Young's modulus 18% low and 21% (29 cases); index 1% high and 3% (34 cases); dielectric constant κ 3% low and 37% (76 cases); Tauc gap 13% low and 23% (31 cases, and 1 with no value). Over amorphous materials of all sorts, they were 1% high and 2% for 50 bond lengths, and 1% high and 13% for 53 coordination numbers. No formation energy or thermal conductivity was compared.", "properties": {"density": {"bar": "met", "least_change_taken_as_resolved": "12%"}, "Young's modulus": {"bar": "missed, with an error in a change of 21% (23% among films), against a bar of 11% and 64% for predicting no change", "least_change_taken_as_resolved": "26%"}, "refractive index": {"bar": "missed, with an error in a change of 4.1% among films, against a bar of 3.5% and 19% for predicting no change", "least_change_taken_as_resolved": "7%"}, "dielectric constant κ": {"bar": "missed, with an error in a change of 37% (45% among films), against a bar of 15% and 90% for predicting no change", "least_change_taken_as_resolved": "57%"}, "Tauc gap": {"bar": "missed, with an error in a change of 23%, against a bar of 9% and 39% for predicting no change", "least_change_taken_as_resolved": "26%"}, "mean bond length": {"bar": "missed, with an error in a change of 2.7% among films, against a bar of 2% and 22% for predicting no change", "least_change_taken_as_resolved": "4%"}, "mean coordination number": {"bar": "missed, with an error in a change of 13% (15% among films), against a bar of 10% and 69% for predicting no change", "least_change_taken_as_resolved": "17%"}}}, "atoms_in_the_cell": {"Al": 20, "Hf": 7, "O": 63, "Ti": 2, "Y": 10}, "density_g_per_cm3": 5.322, "youngs_modulus_gpa": 150.833, "mean_coordination": 5.538, "mean_bond_length_angstrom": 2.05, "formation_energy_ev_per_atom": -3.529, "static_dielectric_constant": 15.996, "refractive_index": 1.909, "tauc_gap_ev": 4.145, "bulk_modulus_gpa": 110.515, "shear_modulus_gpa": 59.265, "electronic_dielectric_constant": 3.557, "hse06_gap_between_levels_at_gamma_ev": 4.676, "failures": [], "structure_from_the_learned_potential": {"cubic_cell_side_angstrom": 10.578, "positions_angstrom": {"Al": [[0.998, 1.562, 3.396], [3.589, 8.802, 6.55], [7.072, 3.204, 8.858], [3.667, 3.504, 5.254], [5.125, 0.336, 5.446], [2.036, 3.75, 2.425], [4.772, 5.028, 7.484], [6.874, 8.729, 0.512], [9.277, 1.57, 9.282], [10.531, 2.325, 6.321], [2.793, 6.595, 4.26], [0.734, 10.577, 8.283], [10.158, 3.715, 0.198], [3.74, 1.415, 2.817], [1.779, 1.416, 0.114], [1.707, 10.377, 5.349], [6.602, 0.072, 9.053], [1.745, 4.786, 6.659], [6.039, 6.493, 9.345], [9.175, 8.558, 8.994]], "Hf": [[8.6, 0.408, 4.267], [8.603, 7.828, 3.085], [1.758, 9.095, 2.534], [4.441, 3.549, 0.147], [6.1, 5.536, 4.126], [9.754, 10.245, 1.012], [7.087, 2.72, 5.676]], "O": [[2.467, 5.066, 5.003], [2.016, 7.018, 2.697], [5.143, 8.996, 5.716], [7.628, 4.326, 4.541], [0.161, 2.046, 10.472], [0.604, 4.533, 1.571], [8.766, 6.125, 1.869], [0.787, 1.259, 5.204], [3.066, 5.469, 7.824], [10.104, 0.788, 2.801], [10.516, 1.538, 7.873], [0.841, 6.282, 7.223], [4.894, 5.457, 10.169], [0.034, 5.153, 9.779], [8.596, 8.558, 0.155], [7.599, 5.82, 9.849], [8.724, 3.629, 1.458], [2.214, 0.331, 9.178], [8.883, 3.365, 9.372], [3.469, 2.962, 3.643], [0.948, 9.644, 6.856], [9.942, 10.215, 9.326], [9.816, 6.587, 4.205], [2.64, 7.798, 5.499], [0.894, 9.194, 4.309], [4.954, 0.063, 8.471], [7.003, 7.244, 4.472], [6.646, 7.832, 2.001], [8.468, 0.976, 0.26], [5.037, 4.639, 5.678], [7.504, 3.916, 7.252], [7.467, 1.484, 8.507], [2.397, 0.323, 3.515], [2.063, 2.024, 1.818], [4.444, 6.697, 3.627], [5.031, 2.09, 5.88], [8.973, 7.483, 7.48], [5.539, 7.934, 10.184], [7.507, 9.267, 8.49], [2.473, 7.059, 10.45], [5.171, 3.489, 8.445], [4.952, 0.346, 3.657], [3.177, 8.323, 8.193], [4.704, 1.907, 1.402], [0.329, 7.817, 9.294], [2.953, 2.576, 9.879], [8.827, 9.037, 4.936], [3.748, 8.916, 1.79], [6.141, 5.037, 2.166], [8.963, 1.993, 5.6], [6.539, 3.306, 0.054], [8.039, 9.919, 2.523], [3.319, 0.0, 6.158], [2.603, 3.146, 6.614], [7.332, 1.865, 3.66], [0.802, 3.287, 3.685], [3.328, 4.561, 1.516], [6.138, 10.325, 0.219], [10.366, 8.472, 2.028], [5.828, 6.452, 7.628], [6.938, 0.242, 5.673], [1.307, 10.283, 0.907], [0.072, 4.043, 6.533]], "Ti": [[1.949, 6.992, 8.664], [7.532, 4.932, 0.946]], "Y": [[0.392, 6.616, 0.78], [0.054, 7.838, 5.842], [5.333, 8.795, 3.41], [4.1, 6.588, 1.312], [3.863, 9.459, 10.039], [6.878, 1.563, 1.574], [9.361, 5.221, 8.008], [9.643, 4.536, 3.434], [7.205, 8.494, 6.464], [3.66, 1.763, 7.914]]}}, "structure_relaxed_by_dft": {"cubic_cell_side_angstrom": 10.567, "positions_angstrom": {"Al": [[1.007, 1.563, 3.407], [3.603, 8.817, 6.545], [7.068, 3.198, 8.843], [3.669, 3.495, 5.262], [5.132, 0.36, 5.453], [2.04, 3.745, 2.43], [4.774, 5.027, 7.488], [6.851, 8.74, 0.523], [9.259, 1.558, 9.256], [10.558, 2.334, 6.309], [2.786, 6.597, 4.236], [0.734, 10.556, 8.268], [10.159, 3.689, 0.197], [3.74, 1.412, 2.823], [1.781, 1.407, 0.129], [1.72, 10.341, 5.329], [6.59, 0.073, 9.032], [1.745, 4.796, 6.658], [6.054, 6.501, 9.337], [9.159, 8.532, 9.005]], "Hf": [[8.596, 0.41, 4.252], [8.575, 7.821, 3.059], [1.737, 9.08, 2.542], [4.442, 3.545, 0.139], [6.081, 5.501, 4.124], [9.744, 10.254, 1.002], [7.105, 2.677, 5.687]], "O": [[2.469, 5.09, 5.015], [1.986, 6.999, 2.689], [5.168, 9.019, 5.737], [7.611, 4.304, 4.537], [0.147, 2.003, 10.477], [0.598, 4.506, 1.57], [8.75, 6.116, 1.852], [0.847, 1.269, 5.212], [3.062, 5.47, 7.836], [10.101, 0.806, 2.794], [10.505, 1.528, 7.857], [0.86, 6.312, 7.189], [4.916, 5.449, 10.146], [0.088, 5.108, 9.756], [8.568, 8.556, 0.172], [7.607, 5.808, 9.827], [8.722, 3.613, 1.455], [2.205, 0.321, 9.174], [8.879, 3.357, 9.371], [3.468, 2.965, 3.644], [0.959, 9.621, 6.843], [9.933, 10.191, 9.312], [9.776, 6.575, 4.198], [2.687, 7.908, 5.374], [0.805, 9.226, 4.289], [4.941, 0.049, 8.443], [6.976, 7.207, 4.467], [6.617, 7.846, 2.014], [8.432, 0.964, 0.234], [5.014, 4.657, 5.687], [7.503, 3.922, 7.247], [7.465, 1.48, 8.468], [2.406, 0.301, 3.514], [2.054, 2.018, 1.833], [4.433, 6.655, 3.603], [5.014, 2.115, 5.869], [8.966, 7.472, 7.477], [5.529, 7.921, 10.193], [7.493, 9.244, 8.495], [2.491, 7.104, 10.44], [5.162, 3.483, 8.438], [4.961, 0.354, 3.66], [3.167, 8.3, 8.162], [4.687, 1.904, 1.401], [0.298, 7.77, 9.313], [2.943, 2.563, 9.881], [8.763, 9.025, 4.925], [3.74, 8.901, 1.806], [6.134, 5.013, 2.146], [9.004, 2.003, 5.561], [6.533, 3.28, 0.04], [8.038, 9.925, 2.504], [3.325, 0.016, 6.152], [2.596, 3.158, 6.622], [7.335, 1.868, 3.653], [0.808, 3.291, 3.701], [3.32, 4.555, 1.502], [6.11, 10.323, 0.206], [10.345, 8.466, 2.016], [5.819, 6.47, 7.619], [6.942, 0.329, 5.693], [1.322, 10.268, 0.91], [0.081, 4.052, 6.553]], "Ti": [[1.947, 6.972, 8.657], [7.529, 4.908, 0.94]], "Y": [[0.408, 6.591, 0.787], [0.013, 7.841, 5.819], [5.294, 8.771, 3.439], [4.118, 6.583, 1.304], [3.829, 9.427, 10.035], [6.857, 1.539, 1.579], [9.357, 5.225, 8.011], [9.615, 4.509, 3.44], [7.193, 8.44, 6.473], [3.639, 1.753, 7.911]]}}, "run_times": ["melt and quench on the learned potential PET-MAD-S 1.6 (with VASP's single points, to correct its pressure), 6 runs (102 atoms): 3,004 to 5,283 s each on 4 vCPUs (AMD EPYC, Intel Xeon).", "r²SCAN+rVV10 relaxation in VASP, 6 runs (102 atoms): 308 to 689 s each on 16 vCPUs (AMD EPYC, Intel Xeon).", "r²SCAN response to a field in VASP, 4 runs (102 atoms): 1,110 to 2,008 s each on 16 vCPUs (AMD EPYC, Intel Xeon).", "r²SCAN+rVV10 force constants in VASP, 4 runs (102 atoms): 494 to 1,177 s each on 16 vCPUs (AMD EPYC, Intel Xeon).", "r²SCAN+rVV10 elastic constants in VASP, 6 runs (102 atoms): 743 to 1,965 s each on 16 vCPUs (AMD EPYC).", "HSE06 levels in VASP, 4 runs (102 atoms): 159 to 418 s each on 16 vCPUs (AMD EPYC).", "r²SCAN optical spectrum in VASP, 4 runs (102 atoms): 395 to 678 s each on 16 vCPUs (AMD EPYC, Intel Xeon)."]}